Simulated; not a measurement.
{"formula": "Pt2AuIn", "space_group": "I4/mmm", "property": "Bader charges", "method": {"name": "r²SCAN, with Bader's analysis of the density", "program": "our DFT code", "known_error": "In our tests on over 100 crystals, our DFT code's and VASP's mean charges of an element differed by 0.01 e in the median, and by about 0.3 e at most, in perchlorates, where our DFT code's match a calculation with all the electrons."}, "notes": ["A Bader charge is not an oxidation state: in a salt it's usually smaller, and in an alloy it also counts how the atoms share the space.", "Our own script averages the atoms' charges, and gives any maximum of the density on a bond between two like atoms of a non-metal or metalloid to those atoms.", "Electrons between the atoms, as in an electride, count as an atom's unless the density has a maximum there.", "The values leave out spin–orbit coupling."], "values": {"mean_charges_e": {"Pt": -0.44, "Au": -0.2, "In": 1.08}, "mean_basin_volumes_Å3": {"Pt": 18.2, "Au": 17.3, "In": 13.5}}, "structure": {"cell": {"a": 4.168, "c": 7.751}, "sites": [["Pt", "4d", 0, 0.5, 0.25], ["Au", "2a", 0, 0, 0], ["In", "2b", 0, 0, 0.5]], "relaxed_in": "r²SCAN", "starting_structure": "a calculated one from the Alexandria database"}, "ground_state": {"method": "r²SCAN", "program": "our DFT code", "energy_above_hull_meV_per_atom": 40, "magnetic_order": "none"}, "notes_on_the_results": {"notes": ["The remaining notes are on the crystal's structure and ground state.", "Another structure of this formula, one built by analogy with a form of Pt₂CuIn, in space group P4/mmm, lies 28 meV per atom below the crystal."]}, "run_times": {"this_property": ["Our DFT code, r²SCAN single point with Bader charges (4 atoms, 3,456 k-points): 21 s on 4 vCPUs (AMD EPYC)."]}}